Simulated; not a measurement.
{"formula": "VMnIrZn", "space_group": "F-43m", "property": "orbital make-up of the electronic states", "method": {"name": "r²SCAN, with Löwdin's projections of the states", "program": "our DFT code", "known_error": "In our tests on 61 crystals, our DFT code and VASP agreed within 0.05 eV on a centre and 1 point on a share nine times in ten, but another choice of orbitals often changes a share by 10 to 60% of itself, and typically moves a centre by 0.1 eV, or by 0.3 for an early metal's d and 0.7 for a metal's p."}, "notes": ["Our DFT code projects the states on free atoms' orbitals, made orthogonal by Löwdin's method, and our own script averages over energy, so counts and shares are approximate.", "A shell's centre is the mean energy of the middle 80% of its filled states, over all its element's atoms, and its marks are the means around their 10% and 90% points. Its count includes its share of the bonds, so a formally empty shell has one too.", "In our tests against measurement (in arXiv:1505.05245 and arXiv:2007.11150), r²SCAN put the d states of Zn and Cd 1.6 to 3.2 eV too high.", "Energies are from the Fermi level, and states are counted down to −12 eV, or −17 for V 3d and Zn 3d. A shell may have gaps between its marks, so its centre is a mean and needn't be a level. Weight in a distant band can pull a mark far out, and the centre too.", "Densities of states are of both spins, and are converged to about 5%, except beside narrow peaks and in dips. Those at the Fermi level are averaged over about 0.1 eV, so beside a steep edge they take in its tail.", "The rest of the states lies in shells that aren't named, such as most elements' outer s, or in no orbital, as between the atoms. Most metals' empty p shells aren't projected on, so their neighbours' counts and shares take in part of that weight.", "These states are calculated without spin–orbit coupling, which would split Ir 5d.", "The remaining notes are on the crystal's structure and ground state.", "r²SCAN can give a metal moments that are too large, or that the real one lacks, and can choose the wrong order."], "caution": "The crystal's structure or ground state is in some doubt; see the notes after the results.", "values": {"filled_shells": {"V 3d": {"electrons_per_atom": 3.9, "centre_eV": -2.46, "lower_mark_eV": -4.9, "upper_mark_eV": -0.4}, "Mn 3d": {"electrons_per_atom": 5.7, "centre_eV": -2.98, "lower_mark_eV": -4.7, "upper_mark_eV": -1.0}, "Ir 5d": {"electrons_per_atom": 8.2, "centre_eV": -3.49, "lower_mark_eV": -5.6, "upper_mark_eV": -1.7}, "Zn 3d": {"electrons_per_atom": 9.9, "centre_eV": -7.61, "lower_mark_eV": -7.8, "upper_mark_eV": -6.8}}, "states_at_the_fermi_level_per_eV_per_atom": 0.68, "mean_states_per_eV_per_atom_in_ranges_from_the_fermi_level": {"−1.5 to 0 eV": 0.51, "−0.3 to 0 eV": 0.78, "0 to 0.3 eV": 0.69, "0 to 1.5 eV": 0.89}, "shares_at_the_fermi_level_percent": {"V 3d": 34, "Mn 3d": 28, "Ir 5d": 19, "Zn 3d": 1, "the rest": 18}, "states_at_the_fermi_level_per_eV_per_atom_of_its_element": {"V 3d": 0.92, "Mn 3d": 0.76, "Ir 5d": 0.52, "Zn 3d": 0.017}}, "structure": {"cell": {"a": 6.021}, "sites": [["V", "4a", 0, 0, 0], ["Mn", "4c", 0.25, 0.25, 0.25], ["Ir", "4d", 0.75, 0.75, 0.75], ["Zn", "4b", 0.5, 0.5, 0.5]], "relaxed_in": "r²SCAN", "starting_structure": "a calculated one from the Open Quantum Materials Database"}, "ground_state": {"method": "r²SCAN", "program": "our DFT code", "energy_above_hull_meV_per_atom": 75, "magnetic_order": "ferrimagnetic", "kind_of_order_is_decided_in_this_method": false}, "notes_on_the_results": {"notes": ["Within 1.5 eV of the Fermi level the density of states, per eV and atom and averaged over about 0.1 eV, is highest (1.09) at +0.45 eV. Within 1.5 eV of the Fermi level it is lowest (0.15) at −1.00 eV.", "The remaining notes are on the crystal's structure and ground state.", "The magnetic order is undecided, since the lowest states are too close to rank with confidence."]}, "run_times": {"this_property": ["Our DFT code, r²SCAN single point with density of states (4 atoms, 10×10×10 k-mesh, 19×19×19 k-mesh for the density of states, spin-polarised): 60 s on 4 vCPUs (Intel Xeon)."]}}